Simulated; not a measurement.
{"formula": "TiNiAl2", "space_group": "P4/mmm", "property": "relaxed structure and formation energy", "method": {"name": "r²SCAN", "program": "dft", "known_error": "On magnetic metals in our tests, it missed measured formation enthalpies by 0.08 eV per atom and volumes by 2% on average. Its competing phases and elements may have used any of our builds. Put on one zero, their energies agreed within 0.13 meV per atom in nine of ten, but about one magnetic run in fifty ended in another state."}, "notes": ["A learned potential took the relaxation's first steps, and DFT finished it. No distortion of lower symmetry was looked for, except any that an order of spins or orbitals brings, so the crystal may be unstable against one.", "The hull is built from a list of measured and predicted phases of these elements, in the same method. Most of those were relaxed by a learned potential and then loosely by DFT, which in a few left the potential's cell as it was.", "In our tests the cohesive energies of 22 transition metals missed by 0.4 eV per atom on average, and a compound carries its elements' errors in proportion.", "The states at the Fermi level are averaged over about 0.1 eV.", "The formation energy is relative to ω-Ti (lower in r²SCAN than its usual form), ferromagnetic fcc Ni and fcc Al."], "caution": "Some of these results are doubtful; see the notes after them.", "structure": {"cell": {"a": 3.845, "c": 3.789}, "sites": [["Ti", "1a", 0, 0, 0], ["Ni", "1c", 0.5, 0.5, 0], ["Al", "2e", 0, 0.5, 0.5]], "relaxed_in": "r²SCAN", "before_relaxation": {"source": "a calculated one from the Alexandria database", "space_group": "P4/mmm", "cell": {"a": 3.878, "c": 3.787}, "sites": [["Ti", "1a", 0, 0, 0], ["Ni", "1c", 0.5, 0.5, 0], ["Al", "2e", 0, 0.5, 0.5]]}}, "values": {"formation_energy_eV_per_atom": -0.495, "energy_above_hull_meV_per_atom": 97, "cohesive_energy_eV_per_atom": 4.63, "band_gap_eV": 0.0, "states_at_fermi_level_per_eV_per_atom": 0.45, "unenhanced_sommerfeld_coefficient_mJ_per_K2_per_mol_of_atoms": 1.06, "density_g_per_cm3": 4.76, "volume_Å3_per_atom": 14.0, "magnetic_order": "antiferromagnetic", "kind_of_order_is_decided_in_this_method": true, "net_moment_μB_per_formula_unit": 0.0, "dimensions_of_bonding": 3, "is_polar": false, "nearest_neighbours_Å": {"Ni–Al": 2.7, "Ti–Al": 2.7}, "neighbours": {"Ti": "8 Al at 2.70 Å and 4 Ni at 2.72 Å [cuboctahedron]", "Ni": "8 Al at 2.70 Å and 4 Ti at 2.72 Å [cuboctahedron]", "Al": "4 Ti at 2.70 Å, 4 Ni at 2.70 Å and 4 Al at 2.72 Å [cuboctahedron]"}, "shortest_distances_of_other_pairs_Å": {"Ti–Ti": 3.79, "Ni–Ni": 3.79}, "lowest_mixture_of_other_formulas": [{"formula": "Ti6Ni7Al16", "space_group": "Fm-3m", "share_of_atoms": 0.644, "formation_energy_eV_per_atom": -0.604, "structure_is_from": "the Materials Project"}, {"formula": "Ti4Ni3Al5", "space_group": "Amm2", "share_of_atoms": 0.333, "formation_energy_eV_per_atom": -0.569, "structure_is_from": "our own calculations"}, {"formula": "Ni2TiAl", "space_group": "Fm-3m", "share_of_atoms": 0.022, "formation_energy_eV_per_atom": -0.636, "structure_is_from": "the Materials Project"}], "energy_above_that_mixture_meV_per_atom": 97}, "notes_on_the_results": {"notes": ["Another structure of this formula, one from Alexandria in space group P4/mmm too but with its atoms arranged differently, lies 83 meV per atom below the crystal. That structure has a formation energy of −0.578 eV per atom and 13.8 Å³ per atom, and is listed with 4 atoms in its primitive cell. On its own mesh of k-points, that structure's gap is zero in r²SCAN.", "Only some starts reach its moments, and DFT often gives such a metal moments that the real one lacks, so this one's may not be real."]}, "run_times": {"relaxation_and_ground_state": ["The learned potential PET-OMat, first guess at the structure, which DFT may not use (4 atoms): 9 s on 4 vCPUs (Intel Xeon).", "r²SCAN single point, 14 runs: from 5 s (4 atoms, 600 k-points, light settings) to 18 s (8 atoms, 320 k-points, spin-polarised, light settings) on 4 vCPUs (Intel Xeon), summing to 2.2 min.", "r²SCAN single point (8 atoms, 1,960 k-points, spin-polarised): 8 s on 16 vCPUs (AMD EPYC).", "r²SCAN relaxation, 2 runs (4 atoms, 640 k-points): 6 s (5 steps) and 17 s (4 steps) on 4 vCPUs (Intel Xeon).", "r²SCAN relaxation, 3 runs: from 9 s (4 atoms, 3,718 k-points, 4 steps) to 14 s (4 atoms, 3,920 k-points, 4 steps) on 16 vCPUs (Intel Xeon), summing to 35 s.", "r²SCAN single point with band energies (8 atoms, 1,960 k-points, bands at 175 k-points, spin-polarised): 6 s on 16 vCPUs (AMD EPYC).", "Together these used 24 vCPU-minutes."]}}